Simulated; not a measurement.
{"formula": "Ba2LaNbO6", "space_group": "C2/m", "property": "point defect", "of": {"defect": "O vacancy", "site": ["O", "4i", 0.2738, 0, 0.2012]}, "method": {"name": "r²SCAN supercell at one k-point, searched from several starting structures in PBEsol, corrected for its size, and set against HSE06's band edges", "program": "VASP 6.6.1, with our DFT code for the band edges and the permittivity, and pydefect 0.10.1 for the correction", "known_error": "Seven anion vacancies' levels were 0.6 eV from measured ones on average; formation energies were 0.5 eV off for Schottky and Frenkel pairs, nearly all in halides, and a like calculation of neutral oxygen vacancies was 0.8 eV off."}, "notes": ["In such a compound of Nb, HSE06's gap may be too wide as well as too narrow, and the levels' depths err with it. The edges' error also passes into the formation energies of charged states, and of those with a shallow or localised carrier.", "The remaining notes are on the crystal's structure and ground state.", "In a wide-gap oxide of Ti, V, Nb, Ta, Mo or W, the gap in r²SCAN is typically 0 to 15% below the measured edge of absorption, by our tests."], "caution": "Some of these results are doubtful; see the notes after them.", "structure": {"cell": {"a": 10.529, "b": 6.092, "c": 6.171, "beta": 125.13}, "sites": [["Ba", "4i", 0.2478, 0, 0.7407], ["La", "2a", 0, 0, 0], ["Nb", "2d", 0, 0.5, 0.5], ["O", "4i", 0.2738, 0, 0.2012], ["O", "8j", 0.0402, 0.2687, 0.3152]], "relaxed_in": "r²SCAN", "starting_structure": "a measured one from the Crystallography Open Database"}, "values": {"host_band_gap_eV": 4.58, "stable_charges": [2, 1, 0], "further_charges_may_be_stable": true, "transition_levels": [{"charges": "+2/+1", "above_valence_band_eV": 3.73, "below_conduction_band_eV": 0.85}, {"charges": "+1/0", "above_valence_band_eV": 4.34, "below_conduction_band_eV": 0.24}], "formation_energy_with_fermi_level_at_valence_band_top_eV": {"+2": -6.54, "+1": -2.81, "0": 1.54}, "formation_energy_with_fermi_level_in_mid_gap_eV": -1.96, "growth_for_these_energies": {"favours_the_defect": "most", "chemical_potentials_from_elements_at_0_K_eV": {"O": -5.05}, "in_equilibrium_with": ["elemental Nb", "solid BaLa₂O₄ from the Materials Project", "solid Ba₆Nb₂O₁₁ (structure by analogy)"]}, "opposite_growth": {"chemical_potentials_from_elements_at_0_K_eV": {"O": -1.1}, "in_equilibrium_with": ["O₂ gas at 1000 K and 1 bar"], "adds_to_formation_energy_eV": 3.95}, "unpaired_electrons": {"+2": 0, "+1": 1, "0": 0}, "capture_of_a_carrier": {"charge_before": 1, "captures": "hole", "zero_phonon_line_eV": 3.73, "relaxation_energy_eV": 0.97, "mean_phonon_energy_meV": 50, "huang_rhys_factor": 19.3, "classical_barrier_to_nonradiative_capture_eV": 1.97, "emission_peak_if_radiative_eV": 2.76, "emission_width_at_300_K_eV": 0.6}}, "ground_state": {"method": "r²SCAN", "program": "our DFT code", "energy_above_hull_meV_per_atom": 0, "magnetic_order": "none"}, "notes_on_the_results": {"notes": ["Charges from +2 to 0 were calculated, in a supercell of 60 atoms whose images lie 10.5 Å apart. There, at one mean-value k-point, away from Γ, VASP relaxed eight defect structures with PBEsol, and then, with r²SCAN, the best at each charge that the defect held. A relaxation stops, often at its first step in the second functional, once it is predicted to gain under 4 meV more in the first or 8 meV in the second, and that gain is counted. One that runs out of steps may have up to 50 meV left. The size correction (after Kumagai and Oba) uses a static permittivity of 35 to 61 by axis. Of two sites it is on the one that is lowest at a charge of +2, by 0.02 eV in PBEsol. Its other charges were started only there, and on another site its levels may differ.", "Aligned by the mean electrostatic potential, HSE06's valence-band top lies 0.72 eV below r²SCAN's, and its conduction-band bottom 0.29 eV above r²SCAN's, whose gap is 3.58 eV with the supercell's settings. Unless it is said below, a deep level stays put while those edges move, so its depth changes by that edge's shift.", "At a charge of +2, its nearest Nb (at first 2.00 Å away) moves about 0.1 Å outwards, and its nearest La (at first 2.39 Å away) moves by under 0.05 Å on average. At a charge of +1, with one unpaired electron and 47% of the atoms' spin on one Nb and one La, its nearest Nb (at first 2.00 Å away) moves about 0.1 Å outwards, and its nearest La (at first 2.39 Å away) moves about 0.05 Å outwards. At a charge of 0, its nearest Nb (at first 2.00 Å away) moves about 0.05 Å outwards, and its nearest La (at first 2.39 Å away) moves about 0.05 Å outwards.", "At a charge of +1 the defect can capture a hole from the valence-band top, which frees 3.73 eV. The atoms then move, by 4.3 amu^½ Å in mass-weighted distance, and give 0.97 eV to phonons, so the emission peaks at 2.76 eV. Of that relaxation, 0.36 eV is the correction for the cell's size, mostly for the ions' polarisation beyond it. The motion and its forces are only those within the cell. By the forces that set off that motion, the phonons' mean energy is 50 meV, and so the Huang–Rhys factor is 19. That makes the band 0.52 eV wide at half its height in the cold, and 0.60 eV at 300 K. The two states' parabolas cross 2.0 eV up, which is the classical barrier to capture without light. Any error in HSE06's gap passes into these energies. Stiff modes rule the phonons' mean energy, so the Huang–Rhys factor is a lower bound. The hole is taken from its band's edge, though by this method it first traps itself in this crystal, by 0.68 eV, which would lower the zero-phonon line by as much. In our tests in GaN, this method's emission peaks were 0.15 to 0.9 eV too low.", "No run was made at a negative charge, since the search stops where PBEsol shows no level of the defect's own for more electrons, so such a state isn't ruled out.", "O₂ is taken as no richer than at 1000 K and 1 bar, and all else is at 0 K. With the Fermi level less than 3.27 eV above the valence-band top its energy is below zero, so it would form until it had pushed the Fermi level back."]}, "run_times": {"this_property": ["Our DFT code, r²SCAN single point (10 atoms, 60 k-points): 10 s on 4 vCPUs (Intel Xeon).", "Our DFT code, HSE06 single point with band energies (10 atoms, 3×3×3 k-mesh, bands at 6 k-points): 24 s on 16 vCPUs (AMD EPYC).", "Our DFT code, r²SCAN single point with band energies (10 atoms, 5×5×5 k-mesh, bands at 4 k-points): 19 s on 4 vCPUs (Intel Xeon).", "Our DFT code, r²SCAN DFPT Γ-point phonons, permittivity and Born charges with their ground state (10 atoms, 60 k-points, further k-points of its own for the field's response): 18 s on 16 vCPUs (AMD EPYC).", "pydefect, finite-size charge corrections, 9 runs: 2 s each on 4 vCPUs (Intel Xeon), summing to 18 s.", "Its runs, timed or not, include those on the perfect crystal, and any on an element, but not those behind its hull of competing phases."]}}